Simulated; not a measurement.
{"formula": "Tl2CS3", "space_group": "C2/c", "property": "effective masses", "method": {"name": "r²SCAN+rVV10 without spin–orbit coupling or phonons, as the bare bands' conductivity masses, averaged over each edge's carriers at 300 K", "program": "The DFT code and BoltzTraP2 26.3.1", "known_error": "In our tests against HSE06 with spin–orbit coupling, r²SCAN's mean masses were 8% off for the electrons of 12 semiconductors and 13% off for the holes of nine, which were mostly too light."}, "notes": ["A carrier's mass is the harmonic mean over directions.", "The distance to the next band is the least at one k-point, among the states within 0.1 eV of the edge.", "Spin–orbit coupling on its heavy atoms can change the masses markedly.", "Coordinates of k are in the reciprocal axes of the conventional cell.", "The remaining notes are on the crystal's structure and ground state.", "The gap in r²SCAN+rVV10 is typically 20 to 30% too narrow, by our tests."], "caution": "The crystal's structure or ground state is in some doubt; see the notes after the results.", "values": {"electron_mass_mₑ": 0.79, "electron_masses_by_direction_mₑ": {"at 5° from the normal to the bc plane": 0.65, "along b": 0.74, "at 5° from c": 1.1}, "electron_density_of_states_mass_mₑ": 1.9, "effective_density_of_conduction_states_at_300_K_per_cm3": 6.8e+19, "conduction_bottom_at": "near k = (0.48, 0.27, −0.53)", "distance_to_the_next_conduction_band_eV": 0.34, "hole_mass_mₑ": 1.4, "hole_masses_by_direction_mₑ": {"at 18° from the normal to the ab plane": 1.1, "along b": 1.2, "at 18° from a": 2.2}, "hole_density_of_states_mass_mₑ": 4.0, "effective_density_of_valence_states_at_300_K_per_cm3": 2e+20, "valence_top_at": "near k = (0.19, 0.44, 0.21)", "distance_to_the_next_valence_band_eV": 0.01}, "structure": {"cell": {"a": 11.363, "b": 6.228, "c": 9.117, "beta": 118.25}, "sites": [["Tl", "8f", 0.1614, 0.3239, 0.1299], ["C", "4e", 0, 0.9544, 0.25], ["S", "4e", 0, 0.6782, 0.25], ["S", "8f", 0.1127, 0.0936, 0.4212]], "relaxed_in": "r²SCAN+rVV10", "starting_structure": "a calculated one from the Materials Project"}, "ground_state": {"method": "r²SCAN+rVV10", "program": "dft", "energy_above_hull_meV_per_atom": 90, "magnetic_order": "none"}, "notes_on_the_results": {"notes": ["The remaining notes are on the crystal's structure and ground state.", "The crystal's relaxation moved far from the starting structure."]}, "run_times": {"this_property": ["r²SCAN+rVV10 single point with band energies, 6 runs (12 atoms, 32 k-points): from 8 s (bands at 62 k-points) to 15 s (bands at 320 k-points) on 16 vCPUs (AMD EPYC), summing to 71 s.", "r²SCAN+rVV10 single point with band energies (12 atoms, 32 k-points, bands at 2 k-points): 9 s on 4 vCPUs (AMD EPYC).", "BoltzTraP2, band interpolation and Boltzmann transport (12 atoms, 6 bands, 614 irreducible k-points): 38 s on 4 vCPUs (AMD EPYC).", "Together these used 22 vCPU-minutes."]}}